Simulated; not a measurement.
{"formula": "CaMg3GeN4", "space_group": "I4_1/a", "property": "relaxed structure and formation energy", "method": {"name": "r²SCAN", "program": "dft", "known_error": "On compounds other than oxides and halides in our tests, it missed measured formation enthalpies by 0.06 eV per atom and volumes by 1.6% on average. Its competing phases and elements may have used any of our builds. Put on one zero, their energies agreed within 0.13 meV per atom in nine of ten, but about one magnetic run in fifty ended in another state."}, "notes": ["A learned potential took the relaxation's first steps, and DFT finished it. No distortion of lower symmetry was looked for, except any that an order of spins or orbitals brings, so the crystal may be unstable against one.", "The hull is built from a list of measured and predicted phases of these elements, in the same method. Most of those were relaxed by a learned potential and then loosely by DFT, which in a few left the potential's cell as it was.", "A label such as Mg1 counts that element's sites, in the structure's order.", "The formation energy is relative to fcc Ca, hcp Mg, diamond Ge and N₂ molecules.", "Our list of phases has no other structure of this formula, so none was compared.", "The gap in r²SCAN is typically 20 to 30% too narrow, by our tests."], "structure": {"origin_choice": 2, "cell": {"a": 11.632, "c": 13.499}, "sites": [["Ca", "16f", 0.2309, 0.0108, 0.4041], ["Mg", "16f", 0.003, 0.1069, 0.3182], ["Mg", "16f", 0.0184, 0.089, 0.0604], ["Mg", "16f", 0.0276, 0.0923, 0.5611], ["Ge", "16f", 0.0348, 0.0749, 0.8056], ["N", "16f", 0.0535, 0.4047, 0.9205], ["N", "16f", 0.0622, 0.4264, 0.6943], ["N", "16f", 0.0858, 0.4214, 0.1842], ["N", "16f", 0.0923, 0.4211, 0.4486]], "relaxed_in": "r²SCAN", "before_relaxation": {"source": "a guess, made by putting other elements into another crystal's structure, and relaxing or resizing it with learned potentials", "space_group": "I4_1/a", "origin_choice": 2, "cell": {"a": 11.631, "c": 13.51}, "sites": [["Ca", "16f", 0.2316, 0.0111, 0.4084], ["Mg", "16f", 0.0039, 0.1068, 0.3182], ["Mg", "16f", 0.0196, 0.0883, 0.0604], ["Mg", "16f", 0.0277, 0.0923, 0.5616], ["Ge", "16f", 0.0347, 0.075, 0.8057], ["N", "16f", 0.0528, 0.4044, 0.9206], ["N", "16f", 0.0625, 0.4263, 0.6948], ["N", "16f", 0.0857, 0.422, 0.1841], ["N", "16f", 0.0916, 0.4204, 0.4483]]}}, "values": {"formation_energy_eV_per_atom": -0.902, "energy_above_hull_meV_per_atom": 0, "cohesive_energy_eV_per_atom": 4.26, "band_gap_eV": 2.78, "gap_is_direct": false, "least_direct_gap_eV": 2.88, "density_g_per_cm3": 3.52, "volume_Å3_per_atom": 12.68, "magnetic_order": "none", "dimensions_of_bonding": 3, "is_polar": false, "nearest_neighbours_Å": {"Ge–N": 1.86, "Mg–N": 1.98, "Ca–N": 2.54}, "neighbours": {"Ca": "7 N at 2.54 to 3.19 Å, 3 Mg (1 at 3.10, 1 at 3.11 and 1 at 3.13 Å) and 1 Ge at 3.19 Å [1 more N at 3.59 Å]", "Mg1": "4 N (1 at 2.05, 2 at 2.11 and 1 at 2.22 Å) [MgN₄, with angles of 86 to 124°; 1 more N at 2.94 Å]", "Mg2 and Mg3": "4 N at 1.98 to 2.20 Å [MgN₄, with angles of 88 to 126°]", "Ge": "4 N (1 at 1.86, 2 at 1.88 and 1 at 1.89 Å) [GeN₄ tetrahedron, angles 103 to 120°]", "N1": "1 Ge at 1.88 Å, 3 Mg (1 at 2.05, 1 at 2.07 and 1 at 2.20 Å) and 1 Ca at 2.54 Å", "N2 and N3": "1 Ge at 1.88 to 1.89 Å, 3 Mg at 1.98 to 2.22 Å and 2 Ca (1 at 2.57 and 1 at 2.97 to 3.19 Å)", "N4": "1 Ge at 1.86 Å, 3 Mg (1 at 2.07, 1 at 2.11 and 1 at 2.13 Å) and 2 Ca at 2.66 and 2.76 Å"}, "shortest_distances_of_other_pairs_Å": {"Mg–Mg": 2.67, "Mg–Ge": 2.7, "Ca–Ca": 3.39}, "lowest_mixture_of_other_formulas": [{"formula": "Mg3N2", "space_group": "Ia-3", "share_of_atoms": 0.417, "formation_energy_eV_per_atom": -0.922, "structure_is_from": "the Materials Project"}, {"formula": "MgGeN2", "space_group": "Pna2_1", "share_of_atoms": 0.333, "formation_energy_eV_per_atom": -0.734, "structure_is_from": "the Materials Project"}, {"formula": "Ca4GeN4", "space_group": "P2_1/c", "share_of_atoms": 0.25, "formation_energy_eV_per_atom": -0.992, "structure_is_from": "the Materials Project"}], "energy_above_that_mixture_meV_per_atom": -25}, "notes_on_the_results": {"notes": ["Through its 7 N, Ca shares faces with 2 Ca, edges with 6 Mg and 3 Ge, and corners with 9 Mg and 1 Ge. Through its 4 N, Mg1 shares edges with 2 Ca, 1 Mg and 1 Ge, and corners with 3 Ca, 6 Mg (Mg–N–Mg 93 to 164°) and 2 Ge. Through its 4 N, Mg2 shares edges with 1 Ca, 1 Mg and 1 Ge, and corners with 4 Ca, 6 Mg (Mg–N–Mg 93 to 157°) and 2 Ge. Through its 4 N, Mg3 shares edges with 3 Ca and 2 Mg, and corners with 2 Ca, 4 Mg (Mg–N–Mg 99 to 164°) and 4 Ge. Through its 4 N, Ge shares edges with 3 Ca and 2 Mg, and corners with 1 Ca and 8 Mg.", "The relaxed crystal is itself among the listed phases, one built by analogy with a form of CaMg₃SiN₄.", "No moments survive from a start with parallel spins.", "The band gap is indirect, from a point near k = (0.03, 0.73, 0.07) to Γ. The least direct gap lies at Γ. Here k is in the reciprocal axes of the conventional cell."]}, "run_times": {"relaxation_and_ground_state": ["The learned potential PET-MAD, first guess at the structure, which DFT may not use (72 atoms): 20 s on 4 vCPUs (AMD EPYC).", "r²SCAN single point, 2 runs (72 atoms): 23 s (16 k-points, spin-polarised) and 23 s (4×4×4 k-mesh) on 16 vCPUs.", "r²SCAN relaxation (72 atoms, 16 k-points, 5 steps): 22 s on 16 vCPUs (AMD EPYC).", "r²SCAN single point with band energies, 3 runs (72 atoms, 16 k-points): from 21 s (bands at 15 k-points) to 25 s (bands at 18 k-points) on 16 vCPUs, summing to 68 s.", "Together these used 38 vCPU-minutes."]}}